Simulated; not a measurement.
{"film": "Co", "face": "Co(0001)", "precursor": "CoH(PF3)4", "co_reactants": ["NH3"], "about": "A calculated cycle of thermal atomic layer deposition (ALD), in growth on one face of the film itself, so it says nothing of nucleation on another material. Its values are calculated, and use a measurement only where they say so. The precursor and the process may never have been tried, and volatility wasn't calculated. * marks an adsorbed species, (g) a gas and (s) a solid. Formulas show which atoms are joined, and no multiple bonds.", "caveat": "In rev-vdW-DF2's tests of this slab with Cl, CO and an adatom, a finer k-mesh than the energies' moved an energy of adsorption by up to 0.02 eV (1.2%), a wider cell (where the site was the same) by 0.01 eV (0.7%), and more held layers by 0.02 eV (0.9%), where the percentages are of those energies' mean size. r²SCAN+rVV10 makes the clean slab a stronger magnet than rev-vdW-DF2 does (1.80 μB an atom against 1.67), and can stand apart on it: counted from CH₄ and H₂, it puts a C atom 0.67 eV higher, against at most 0.13 on the pure metals without spin.", "series": ["Thermal ALD on Co(0001) with NH3, in which the metal's precursor changes", "Thermal ALD on Co(0001) from CoH(PF3)4, in which the co-reactant changes", "Thermal ALD from CoH(PF3)4 and NH3, in which the film or its face changes"], "conditions": "CoH(PF3)4 at 10 Pa for 2 s, then NH3 at 100 Pa for 10 s, each followed by 5 s in vacuum.", "method": {"slab": "The slab was cut from the crystal at rev-vdW-DF2's lattice (a = 2.478, c = 4.003 Å), and is 6.0 Å thick, with its lowest 50% of atoms held. It's a magnet in rev-vdW-DF2, with up to 1.7 μB on an atom, and the learned potentials that proposed its structures take no spin.", "dft": "Plane-wave PAW DFT in our DFT code. Each adsorbed fragment and each step was calculated alone on a slab about 11 to 14 Å wide. Learned potentials proposed poses and paths, and rev-vdW-DF2 gave the structures and the adsorbates' harmonic vibrations. r²SCAN+rVV10, optB88-vdW and RPBE are single points on those. optB88-vdW is close kin to rev-vdW-DF2, so their agreement shows little. RPBE has no dispersion, and can leave a molecule unbound on those structures, which acts as a false barrier to its landing, so its kinetics means little for bulky precursors.", "network": "The steps were listed by rule: the loss of each ligand, the scissions of small fragments, chosen transfers of H and of ligands, and the ways to volatile products. A step outside that list may be faster. A metal complex or silane that any of our cycles doses is taken only in the pose in which it lands, even where a step makes it on the face. Some have a form that is lower by 0.2 to about 2 eV, so such a step can be far too slow.", "rates": "Harmonic transition-state theory, on the adsorbates' own modes less a saddle's lowest, with those under 50 cm⁻¹ raised to that, and ideal gases with their full entropy. There's no tunnelling, and equivalent paths count once. Diffusion and a molecule's landing in its adsorbed state are assumed to have no barrier. An atom joins or leaves a solid, with no barrier, as a bare adatom. On a flat face a lone one usually lies well above the solid, so the last ligand may leave more easily at a real step or island. A metal atom can also do so with one of the face's O, as at a kink, and in a further run with one halogen. Either can give etching, which may or may not be real. Where DFT's layers of a compound film's own elements, or of Al or Zn, gather into islands, atoms also pass straight between those and the solids, which can speed etching as well as growth, though a step's values are a lone adatom's. Other atoms first have to leave theirs.", "simulation": "Our own mean-field rate equations, with 15 sites a nm² and nothing fitted to measurements, ran from the clean face for up to 100 cycles. Residues can go on building up for thousands, so even a growth that isn't marked as still changing may later fall, or stop. By-products never return, one with a metal, Si or B but no C or H leaves no faster than its vapour pressure in that functional allows (where it isn't also a reactant, and the calculated solids and 100 Pa of O2 can make it up; RPBE's is often many powers of ten above the others', and can give false etching), and the face keeps its structure. In a cycle, residues stay on top and block the face, and a solid that their chemical potentials favour is only noted. The precursor was also run by itself, on the steps that all its cycles on this face share, and once more with its metal's carbides, nitrides, oxides and phosphides free to grow and one atomic layer of the film within reach. Any carbon of its own can also become graphite, with no barrier, in a third such run, and in no other. In those three its own O, and its N except on a nitride, are crowded as its other fragments are. No other solid has a surface of its own, so the model can miss the growth of an oxide that ends a real window. The cycles ended sooner only where they repeated exactly, or were very slow to integrate. Any others are marked as still changing if their deposit varied by over 5% plus 0.005 atoms a nm² in the last 30, unless they swing. A swing's mean can depend on the time steps. Bare foreign adatoms that are under 1e-20 a site name no solid, unless the face also holds islands of them, or bare carbon chains.", "crowding": "A fragment's binding weakens as in DFT's layers of it, or of one with the same two or more atoms other than H, and steeply beyond the densest, which a small cell can make too sharp for a large ligand. Any other, and NH3, is raised by the layer's spreading pressure times its van der Waals footprint, and if it's volatile by at most its binding. Any attraction in DFT's layers is left out, unless single atoms gather into islands. A gas with a calculated vapour pressure counts as volatile above 1e-4 Pa, a sharp switch that can itself start or stop the growth. Only this cycle's own layers lend their curves, so another cycle on this face may crowd the same fragment differently. A molecule that may lie on top of the layer takes almost no room, so one that evaporates slowly can pile up past a layer. A metal complex's saddle is raised as its reactants are, and any other by the mean of its two sides. There are no hydrogen bonds between unlike species, so NH3 and H2O are hindered too much. In 5678 of our rev-vdW-DF2 calculations of a fragment or a saddle in a layer of another, made after this rule was chosen, the mean rise was 0.52 eV, and 0.80 eV by this rule, whose mean error was 0.50 eV (77% of the rises' mean size). 40% of those layers were of O, CO, Cl or F, and 75% on pure metals. A full layer can jam, since a step's products need their whole size in it, which can give a false lack of growth. Growth can be very sensitive to those sizes: making one residue 7% smaller cut one cycle's a hundredfold, and giving fragments that differ only in H their own sizes, in place of one, moved some onsets by over 200 K, in several functionals alike. The model also assumes that H crowds only H, that bare metal atoms crowd only each other, that a co-reactant's own O, N, halogen, Si, B, Al or Zn species crowd only each other (but for O beside a halide or oxide precursor), and that all the rest crowd each other. In DFT's layers those groups do crowd each other. The assumption stands in for a real layer's defects and for reactions on top of it, so the groups' amounts can add up to more than a real face holds. One further run has a single group."}, "checks_against_measurements": ["This model missed our pass mark against published processes (70% of each outcome right, and temperatures within 50 K, better than guessing their median and 75% in order). So did an earlier version, whose cases guided its changes. It ran at its own doses, on flat faces, and is fitted to no case, but wasn't built blind to any. Growth counted, self-limited or not, at any temperature that the paper tried, unless one foreign solid stayed favoured. The figures are rev-vdW-DF2's. Its new cases are too few for a pass. Of 6 processes that grew the metal, it grew it in 3, but all of those are just old cases with one more dose. In 6 that grew an oxide or a nitride, it grew no metal, but nothing else either. For 7 precursors, its temperatures of decomposition were a mean 219 K from the published ones (42% of the absolute temperature; +162 K with its sign), or 120 K (23%; +40 K) if their carbon can become graphite, against 85 K for guessing their median. Many of the published ones are only upper bounds, and one is disputed. On the old cases, which are no test of the changes, it grew the metal in 19 of the 24 that did (RPBE in 4, and rev-vdW-DF2 in 2 if every adsorbate crowds every other), and wrongly in 3 of the 11 that didn't. It was off by 78 K (16%; +58 K) in 18 lowest reported temperatures of growth, against 47 K for guessing, and by 267 K (50%; +255 K) in 8 of decomposition, or 126 K (24%; +37 K) with graphite, against 86 K. Temperatures outside 50 to 650 °C count as those ends, and without graphite 9 of the 15 precursors didn't decompose below 650 °C. Most of the processes that grew the metal burn the ligands of Ru, Rh or Ir, and none confirms the model's growth from a chloride, or of a silicide or an aluminide.", "The model also missed our pass mark on published processes for Co, Cu, Ni, Pt, W and four nitrides, with no silicide or aluminide among them. They were listed beforehand, but the model was then changed after runs on closely related cycles, and a few weren't calculated. In rev-vdW-DF2 it grew the metal in 13 of 15 that did (7 if every adsorbate crowds every other, and 4 in RPBE), though two of those were only a Cu precursor's own decomposition. The count stayed at 13 until more of nitrogen's steps were added, which made it 14, but that came after these results had been seen, so the gain is no test. It grew the metal in just 2 of 12 more that had been set aside as poorer tests. It grew a conducting nitride in 2 of 10 that did, and only from 450 °C. Of 28 that gave an oxide, another nitride or nothing, it wrongly grew the conductor in 11 (4 with that crowding), and nothing in 14. With O₂ or O₃ as the only co-reactant, all 12 processes of Co, Cu, Ni and W really gave oxides, but it gave the metal in 7. It was off by a mean 122 K (23% of the absolute temperature; +89 K with its sign) in 11 lowest reported temperatures of growth, most of all on the nitrides, against 79 K for guessing their median. In 11 temperatures of decomposition, many only bounds and none on Cu or Ni, it was off by 264 K (51%; +264 K), or 135 K (26%; +84 K) with graphite, against 66 K. Those figures count as 650 °C the 2 that didn't grow below that, and the 7 that didn't decompose (1 with graphite).", "Against the tabulated enthalpies of 26 whole reactions of 12 precursors (halides, carbonyls and RuO₄), for each molecule of precursor, the mean absolute error was 1.57 eV (47% of the mean size) in rev-vdW-DF2, 1.59 (47%) in r²SCAN+rVV10, 1.94 (57%) in optB88-vdW and 1.76 (52%) in RPBE. Every one was too far uphill in every method, so the methods' spread doesn't show this error. VASP repeated three of them in all but RPBE, and was a further 0.05 to 0.36 eV uphill (2% to 13% of the error). In rev-vdW-DF2, 93 differences between them of over 0.3 eV (5.1 on average) were 15% off, and 95% had the right sign. So rev-vdW-DF2 missed our pass mark (0.5 eV and 15%). For 3 that burn two precursors' ligands, the mean absolute error was 5.53 eV (8.9% of the mean size) in rev-vdW-DF2, 4.46 (7.1%) in r²SCAN+rVV10, 5.67 (9.1%) in optB88-vdW and 4.88 (7.8%) in RPBE. So rev-vdW-DF2 missed our pass mark (the same).", "Against 15 barriers of small molecules on Ru, Rh, Ir and NiAl, derived from measurements (three are those of functionals that match molecular beams, one of them RPBE), the mean absolute error was 0.41 eV (46% of the mean size) in rev-vdW-DF2, 0.50 (55%) in r²SCAN+rVV10, 0.35 (39%) in optB88-vdW and 0.16 (18%) in RPBE. On average rev-vdW-DF2 put the 7 from the gas 0.56 eV (77%) too low, the 5 splittings on the surface 0.29 eV (31%) too low and the 3 recombinations 0.28 eV (22%) too high. In rev-vdW-DF2, 29 differences between them of over 0.2 eV (0.87 on average) were 58% off, and 86% had the right sign. So rev-vdW-DF2 missed our pass mark (0.2 eV and 25%, with differences under 50% off and 85% right in sign). RPBE met it. Trends between faces are barely tested. No measured case had a halogen, a precursor or a large ligand, or was on Mo or a silicide.", "Against 9 binding energies of H, O and small molecules on Ru, Rh and Ir, derived from measurements, the mean absolute error was 0.33 eV (29% of the mean size) in rev-vdW-DF2, 0.49 (43%) in r²SCAN+rVV10, 0.33 (29%) in optB88-vdW and 0.29 (25%) in RPBE. In rev-vdW-DF2, all of them were too strong. RPBE's error is mostly that of NH₃ and two alkanes, which it binds too weakly or not at all. In rev-vdW-DF2, 7 differences between them of over 0.2 eV (0.61 on average) were 25% off, and 100% had the right sign. So rev-vdW-DF2 missed our pass mark (0.2 eV and 25%, with differences under 50% off and 85% right in sign). Trends between faces are barely tested. No measured case had a halogen, a precursor or a large ligand, or was on Mo or a compound."], "this_network": {"fragments": 32, "steps": {"with a saddle": 39, "with no saddle on their lowest proposed path": 1, "with an estimated top": 1, "dropped, since a fragment of theirs falls apart by itself": 2}, "layers": 8}, "how_steps_are_given": "Each functional's list is the reaction energy and the barrier (electronic, in eV), and log10 of the rate constant per second at 200, 300 and 400 °C. All are for the bare face, and count from reactants that lie apart, so crowding changes them. A rate is the constant times each reactant's coverage, and a landing's is for one site at its dose's pressure. The bonds and the prefactor are rev-vdW-DF2's, and the prefactor goes with the electronic barrier at 300 °C. The lists of fastest steps rank only scissions, chosen transfers and desorption, and not additions or most other reverse steps, which may be faster.", "cycle": {"simulation": "rev-vdW-DF2's at 75 °C", "outcome": "unlimited growth, with solid Co2P favoured", "its last cycle's balance for each Co atom, to two figures, without traces but with side reactions, which an endless supply of gas can make huge": "CoH(PF3)4(g) → Co(s) + 4 PF3(g) + 0.5 H2(g)", "route": "One closed route along that cycle's net flows, for one unit of Co. Others run beside it, so its net reaction needn't be the balance. On balance this route takes up no NH3.", "net": {"reaction": "CoH(PF3)4(g) → Co(s) + 4 PF3(g) + 1/2 H2(g)", "electronic energy, and free energy at 200, 300 and 400 °C with each gas at 1 bar, in eV": {"rev-vdW-DF2": [2.09, -0.84, -1.39, -1.93], "r²SCAN+rVV10": [2.85, -0.08, -0.63, -1.17], "optB88-vdW": [2.04, -0.89, -1.44, -1.98], "RPBE": [1.43, -1.5, -2.05, -2.58]}, "agreement": "The functionals agree on the sign at 300 °C, where they differ by up to 1.42 eV, or 103% of its mean size.", "by_other_methods": {"about": "Enthalpy at 298 K, partly from measurement. The gases and the solid's free atoms are in each method, in Gaussians, with rev-vdW-DF2's vibrations. The atoms condense by their elements' measured enthalpies of sublimation (CRC Handbook, 2000), and a compound forms from its elements in rev-vdW-DF2. It has no spin–orbit coupling, whose lowering of a heavy atom would put deposition further downhill. No rate or simulation uses it. Against the tabulated enthalpies of 12 reductions of gaseous halides and oxides by H₂, the mean absolute error was 0.46 eV (20% of the mean size) in ωB97M-V, 0.55 (23%) in ωB97M(2) and 0.35 (15%) in CCSD(T). So ωB97M-V missed our pass mark (0.5 eV and 15%). On the 26 reactions by which the slabs' methods were checked, the mean absolute error was 0.72 eV (21% of the mean size) in ωB97M-V, 0.85 (25%) in ωB97M(2) and 0.32 (9.4%) in CCSD(T). On the 3 that burn ligands, the mean absolute error was 1.68 eV (2.7% of the mean size) in ωB97M-V, 1.68 (2.7%) in ωB97M(2) and 0.32 (2.1%) in CCSD(T) (on the 1 that gave a value). No scored case had Rh or Ir. The double hybrid ωB97M(2) can break down on Ni and Co complexes: it gives 4.0 eV for Ni(CO)4 → Ni + 4 CO, over twice CCSD(T)'s 1.9. No scored case had Co.", "enthalpy_at_25_°C_eV": {"ωB97M-V": 0.78, "ωB97M(2)": 4.07}}}, "doses": [{"dose": "CoH(PF3)4", "sum": "CoH(PF3)4(g) → Co(s) + 4 PF3(g) + 1/2 H2(g)", "steps": [{"step": "CoH(PF3)4(g) → CoH(PF3)4*", "rev-vdW-DF2": [-0.56, 0.0, 3.6, 3.5, 3.0], "r²SCAN+rVV10": [-0.76, 0.0, 3.6, 3.6, 3.5], "optB88-vdW": [-0.78, 0.0, 3.6, 3.6, 3.5], "RPBE": [0.36, 0.36, -5.4, -4.5, -3.8]}, {"step": "CoH(PF3)4* → Co(PF3)4* + H*, with no saddle by assumption", "note": "Many starts of CoH(PF3)4* fell apart as they relaxed on the learned potential PET-MAD, so the simulation lets it split and rejoin with no saddle, beside any path that has one. DFT didn't test that.", "reaction_energy_eV": {"rev-vdW-DF2": -0.72, "r²SCAN+rVV10": -1.08, "optB88-vdW": -0.59, "RPBE": 0.84}}, {"step": "Co(PF3)4* → Co(PF3)3* + PF3*", "rev-vdW-DF2": [-1.74, 0.55, 7.6, 8.5, 9.2], "r²SCAN+rVV10": [-1.83, 0.74, 5.5, 6.9, 7.8], "optB88-vdW": [-1.69, 0.6, 7.0, 8.1, 8.9], "RPBE": [-1.85, 0.78, 5.1, 6.5, 7.5], "bonds_at_the_saddle": "Co–P 2.83 Å", "log10_prefactor": 13.3}, {"step": "Co(PF3)3* → Co(PF3)2* + PF3*", "rev-vdW-DF2": [-0.19, 0.36, 8.6, 9.3, 9.7], "r²SCAN+rVV10": [-0.03, 0.42, 7.9, 8.7, 9.3], "optB88-vdW": [-0.18, 0.38, 8.4, 9.1, 9.6], "RPBE": [-0.28, 0.47, 7.5, 8.3, 8.9], "bonds_at_the_saddle": "Co–F 2.64 Å", "log10_prefactor": 12.5}, {"step": "Co(PF3)2* → Co(PF3)* + PF3*", "note": "In DFT further bonds parted beyond its top.", "rev-vdW-DF2": [-0.12, 0.19, 10.9, 11.2, 11.4], "r²SCAN+rVV10": [-0.13, 0.14, 11.4, 11.6, 11.8], "optB88-vdW": [-0.1, 0.22, 10.6, 10.9, 11.2], "RPBE": [-0.32, 0.16, 11.1, 11.4, 11.6], "bonds_at_the_saddle": "Co–P 2.86 Å", "log10_prefactor": 12.8}, {"step": "Co(PF3)* → Co* + PF3*", "note": "Its lowest proposed path had no saddle. Any further barrier is the height of a pose on that path over the lowest one.", "rev-vdW-DF2": [-0.09, 0.0, 12.6, 12.5, 12.5], "r²SCAN+rVV10": [-0.09, 0.0, 12.4, 12.4, 12.3], "optB88-vdW": [-0.09, 0.0, 12.7, 12.6, 12.5], "RPBE": [-0.2, 0.0, 13.0, 12.9, 12.8], "log10_prefactor": 12.5}, {"step": "PF3* → PF3(g)", "times": "4", "rev-vdW-DF2": [1.5, 1.5, 1.5, 4.0, 5.8], "r²SCAN+rVV10": [1.77, 1.77, -1.5, 1.6, 3.8], "optB88-vdW": [1.48, 1.48, 1.6, 4.1, 5.9], "RPBE": [0.85, 0.85, 8.3, 9.7, 10.6], "log10_prefactor": 17.2}, {"step": "2 H* → H2*, with no saddle by assumption", "times": "1/2", "note": "Many starts of H2* fell apart as they relaxed on the learned potential PET-MAD, so the simulation lets it split and rejoin with no saddle, beside any path that has one. DFT didn't test that.", "reaction_energy_eV": {"rev-vdW-DF2": 0.81, "r²SCAN+rVV10": 0.94, "optB88-vdW": 0.78, "RPBE": 0.78}}, {"step": "H2* → H2(g)", "times": "1/2", "rev-vdW-DF2": [0.29, 0.29, 11.6, 12.0, 12.3], "r²SCAN+rVV10": [0.34, 0.34, 11.0, 11.6, 11.9], "optB88-vdW": [0.22, 0.22, 12.4, 12.7, 12.9], "RPBE": [0.02, 0.02, 13.0, 13.1, 13.1], "log10_prefactor": 14.6}, {"step": "Co* → Co(s)", "reaction_energy_eV": {"rev-vdW-DF2": -1.03, "r²SCAN+rVV10": -0.95, "optB88-vdW": -0.98, "RPBE": -0.94}}]}]}, "competing_reactions": {"fastest_steps_of_each_reactant_and_ligand": {"CoH(PF3)4*": [{"step": "CoH(PF3)4* → Co(PF3)4* + H*, with no saddle by assumption", "values": "as above"}, {"step": "CoH(PF3)4* → CoH(PF3)4(g)", "rev-vdW-DF2": [0.56, 0.56, 12.2, 13.1, 13.1], "r²SCAN+rVV10": [0.76, 0.76, 10.1, 11.3, 12.1], "optB88-vdW": [0.78, 0.78, 9.9, 11.1, 12.0], "RPBE": [-0.36, 0.0, 13.0, 13.1, 13.1], "log10_prefactor": 18.0}, {"step": "CoH(PF3)4* → Co(PF3)4* + H*", "rev-vdW-DF2": [-0.72, 0.32, 10.6, 11.0, 11.3], "r²SCAN+rVV10": [-1.08, 0.26, 11.2, 11.5, 11.8], "optB88-vdW": [-0.59, 0.31, 10.7, 11.1, 11.4], "RPBE": [0.84, 0.99, 3.1, 4.6, 5.7], "bonds_at_the_saddle": "Co–H 1.84 Å", "log10_prefactor": 13.8}], "NH3*": [{"step": "NH3* → NH3(g)", "rev-vdW-DF2": [0.91, 0.91, 6.7, 8.2, 9.2], "r²SCAN+rVV10": [0.98, 0.98, 6.0, 7.6, 8.7], "optB88-vdW": [0.9, 0.9, 6.8, 8.2, 9.2], "RPBE": [0.41, 0.41, 12.1, 12.6, 12.9], "log10_prefactor": 16.2}, {"step": "NH3* + F* → NH2* + HF*", "rev-vdW-DF2": [0.82, 0.83, 4.9, 6.2, 7.2], "r²SCAN+rVV10": [1.14, 1.14, 2.5, 4.3, 5.5], "optB88-vdW": [0.87, 0.87, 4.5, 5.8, 6.8], "RPBE": [0.66, 0.87, 4.5, 5.8, 6.8], "bonds_at_the_saddle": "N–H 1.47 Å, H–F 1.07 Å", "log10_prefactor": 13.5}, {"step": "NH3* + N* → NH2* + NH*", "rev-vdW-DF2": [-0.14, 1.05, 2.8, 4.5, 5.6], "r²SCAN+rVV10": [-0.57, 0.86, 4.8, 6.1, 7.0], "optB88-vdW": [-0.14, 1.05, 2.8, 4.5, 5.6], "RPBE": [-0.08, 1.07, 2.6, 4.3, 5.5], "bonds_at_the_saddle": "N–H 1.17 Å, N–H 1.54 Å", "log10_prefactor": 13.7}, {"step": "NH3* → NH2* + H*", "rev-vdW-DF2": [-0.07, 1.14, 2.2, 4.0, 5.3], "r²SCAN+rVV10": [-0.19, 1.14, 2.2, 4.0, 5.3], "optB88-vdW": [-0.04, 1.2, 1.5, 3.5, 4.8], "RPBE": [0.12, 1.34, 0.1, 2.3, 3.8], "bonds_at_the_saddle": "N–H 1.46 Å", "log10_prefactor": 14.0}], "PF3*": [{"step": "PF3* → PF2* + F*", "rev-vdW-DF2": [0.04, 1.02, 2.2, 4.1, 5.4], "r²SCAN+rVV10": [-0.1, 1.09, 1.4, 3.4, 4.8], "optB88-vdW": [0.06, 1.04, 2.0, 3.9, 5.2], "RPBE": [0.24, 1.2, 0.3, 2.5, 4.0], "bonds_at_the_saddle": "P–F 2.15 Å", "log10_prefactor": 13.0}, {"step": "PF3* → PF3(g)", "values": "as above"}]}, "the_precursor_alone": {"about": "One dose and purge of the precursor on the clean face at 400 °C, in rev-vdW-DF2's simulation.", "gases_given_off_less_taken_up_per_nm2": {"PF3(g)": 380, "CoH(PF3)4(g)": -96, "H2(g)": 43, "HF(g)": 9.2}, "left_on_each_nm2": {"P*": 3.2, "F*": 0.34}, "one_of_its_routes": "CoH(PF3)4(g) → Co(s) + 4 PF3(g) + 1/2 H2(g)", "steps": [{"step": "CoH(PF3)4(g) → CoH(PF3)4*", "values": "as above"}, {"step": "CoH(PF3)4* → Co(PF3)4* + H*, with no saddle by assumption", "values": "as above"}, {"step": "Co(PF3)4* → Co(PF3)3* + PF3*", "values": "as above"}, {"step": "Co(PF3)3* → Co(PF3)2* + PF3*", "values": "as above"}, {"step": "Co(PF3)2* → Co(PF3)* + PF3*", "values": "as above"}, {"step": "Co(PF3)* → Co* + PF3*", "values": "as above"}, {"step": "PF3* → PF3(g)", "times": "4", "values": "as above"}, {"step": "2 H* → H2*, with no saddle by assumption", "times": "1/2", "values": "as above"}, {"step": "H2* → H2(g)", "times": "1/2", "values": "as above"}, {"step": "Co* → Co(s)", "values": "as above"}]}, "by_thermodynamics": {"about": "Each reactant's most favourable overall reaction by itself or with the film, whatever its rate, among the calculated solids and this network's gases, by rev-vdW-DF2's free energy at 300 °C.", "CoH(PF3)4": {"reaction": "CoH(PF3)4(g) → 1/3 Co2P(s) + 1/3 Co(s) + 11/3 PF3(g) + HF(g)", "electronic energy, and free energy at 200, 300 and 400 °C with each gas at 1 bar, in eV": {"rev-vdW-DF2": [1.97, -1.01, -1.58, -2.14], "r²SCAN+rVV10": [2.84, -0.13, -0.7, -1.27], "optB88-vdW": [2.02, -0.96, -1.53, -2.09], "RPBE": [1.36, -1.61, -2.18, -2.75]}, "agreement": "The functionals agree on the sign at 300 °C, where they differ by up to 1.48 eV, or 99% of its mean size."}, "NH3": {"reaction": "NH3(g) → 3/2 H2(g) + 1/2 N2(g)", "electronic energy, and free energy at 200, 300 and 400 °C with each gas at 1 bar, in eV": {"rev-vdW-DF2": [0.84, -0.01, -0.12, -0.24], "r²SCAN+rVV10": [0.99, 0.14, 0.03, -0.09], "optB88-vdW": [0.77, -0.08, -0.19, -0.31], "RPBE": [0.8, -0.05, -0.16, -0.28]}, "agreement": "The functionals disagree on the sign at 300 °C, where they differ by up to 0.22 eV, or 176% of its mean size."}}, "decomposition_in_the_gas": {"method": "Single points in Gaussian bases in our DFT code, on PBE0-D3(BJ) structures, for the single steps that a search with the learned potential OrbMol-v2 found likeliest. Saddles have transition-state theory's rates, and bonds that break without one a ceiling, from rejoining at every collision. The rates are for 10 Pa of the vapour in 100 Pa of N2, and are forward ones alone, so less is lost where the products rejoin. Surfaces, chains and routes of several steps aren't counted, and can be far faster. Against 5 measured rates of silanes' and aluminium alkyls' eliminations at high pressure, the rates were off by a mean factor of 18.1 in ωB97M-V, 19.8 in PBE0-D3(BJ) and 86.0 in r²SCAN-D4. As free-energy barriers, in ωB97M-V, 8 differences between them of over 0.2 eV (0.68 on average) were 29% off, and 100% had the right sign. So ωB97M-V missed our pass mark (tenfold, with differences under 50% off and 85% right in sign). No transition metal's rate was checked, nor the slowing at low pressure. These rates aren't in the simulation.", "CoH(PF3)4": {"fastest_at_400_°C": "CoH(PF3)4 → CoH(PF3)3 + PF3", "log10 of a ceiling on the calculated channels' forward rate per second at 200, 300 and 400 °C": {"ωB97M-V": [-0.3, 3.3, 5.7], "PBE0-D3(BJ)": [-1.5, 2.3, 5.0], "r²SCAN-D4": [-3.6, 0.6, 3.5], "ωB97M(2)": [-6.0, -1.4, 1.8], "CCSD(T)": [-2.4, 1.6, 4.3]}}, "NH3": {"fastest_at_400_°C": "NH3 → NH2 + H", "log10 of a ceiling on the calculated channels' forward rate per second at 200, 300 and 400 °C": {"ωB97M-V": [-38.2, -29.6, -23.6], "PBE0-D3(BJ)": [-36.8, -28.6, -22.7], "r²SCAN-D4": [-36.3, -28.1, -22.3], "ωB97M(2)": [-38.4, -29.8, -23.8], "CCSD(T)": [-37.9, -29.4, -23.5]}}}}, "simulated_growth": {"about": "Simulated every 25 °C. Growth is the metal's atoms a nm² in the last cycle, and counts from 0.15. It's unlimited, as in chemical vapour deposition, if it's over 30 or if a dose of the precursor by itself still deposits over a quarter as much after 200 to 1,900 s of it, on the shared steps, which lack any traps or routes that this cycle's add. That deposit may then still be changing, by tenfold or more. What one reactant deposits otherwise is named at about that share, and etching is a net loss of the metal. Such rates assume an endless supply of gas. Self-limited growth needn't be saturated, since the cycle may clear the residues that stop a reactant by itself. A window is where growth is self-limited, the metal's share of the deposit is within 9 at.% of the film's, the precursor doesn't go on depositing with its residues, and no foreign solid is named. One is named only if it's favoured at the end of every dose (in unlimited growth, of the precursor's), among the elements and the incomplete set of compounds, nearly all binary, that were calculated. The face also has to hold over one atom a nm² of each of its foreign elements, even if only in whole ligands, so a solid may be favoured within a window too. Of several, the one that gains most for each of its atoms is named, though another may be more stable. All four functionals put every checked deposition from a halide, a carbonyl or RuO4 too far uphill, by about half of its enthalpy's mean size, so a lack of growth, or etching, may be false even where they agree.", "doubt": "Growth counts as self-limited at 500 to 575 °C in rev-vdW-DF2; 625 to 650 °C in r²SCAN+rVV10, though it's unlimited at a lower temperature. Only thresholds tell the two apart, so it may still rise in step with the dose. Whether rev-vdW-DF2 has a window rests on which adsorbates are assumed to crowd each other.", "rev-vdW-DF2": {"outcomes": {"50 °C": "no growth of Co, with solid Co2P favoured", "75 °C": "unlimited growth, with solid Co2P favoured", "100 to 150 °C": "unlimited growth, with solid CoN (which is unstable to its elements at 300 °C, and so stands for an impure film) favoured", "175 to 200 °C": "unlimited growth, with solid Co2P favoured", "225 to 475 °C": "unlimited growth, with solid Co2P favoured; the precursor by itself deposits more if its residues can form Co2P", "600 to 650 °C": "unlimited growth, with solid Co2P favoured; the precursor by itself deposits more if its residues can form Co2P"}, "°C": [100, 150, 200, 250, 300, 350, 400], "Co in a cycle": [1.1, 3.5, 4.0, 1.0, 1.1, 1.3, 1.6], "Co from the precursor alone": [1.2, 4.2, 3.6, 1.1, 1.2, 1.3, 1.4], "the same if its residues can form solids": [0.036, 0.59, 2.0, 5.6, 18, 44, 94], "still_changing_in_the_last_cycle": "50, 200 to 300 and 525 to 650 °C", "at_50_°C_where_the_cycles_give_no_growth": {"left_on_each_nm2": {"NH*": 8.0, "P*": 2.4, "PF3*": 1.9, "H*": 1.1}, "most_limiting_step": "PF3* → PF3(g), in the dose and purge of CoH(PF3)4. Its barrier on the bare face is 1.50 eV. Made ten times faster both ways, it raises the growth a few cycles later from 0.15 to 0.31, the most of 11 tried that pile up no residue. Over the last 20 of 200 more cycles the mean growth is 0.31 with that haste, and 0.13 without."}}, "r²SCAN+rVV10": {"outcomes": {"50 to 125 °C": "no growth of Co, with solid CoN (which is unstable to its elements at 300 °C, and so stands for an impure film) favoured", "150 to 200 °C": "no growth of Co, with solid Co2P favoured", "225 to 300 °C": "self-limited growth, with solid Co2P favoured", "325 to 500 °C": "unlimited growth, with solid Co2P favoured", "525 to 600 °C": "unlimited growth, with solid Co2P favoured; the precursor by itself deposits more if its residues can form Co2P", "625 to 650 °C": "self-limited growth, with solid Co2P favoured; the precursor by itself deposits more if its residues can form Co2P"}, "°C": [100, 150, 200, 250, 300, 350, 400], "Co in a cycle": [0.026, 0.04, 0.069, 0.67, 1.5, 0.81, 0.88], "Co from the precursor alone": [0.026, 0.028, 0.036, 0.059, 0.29, 1.1, 2.1], "the same if its residues can form solids": [0.021, 0.028, 0.047, 0.07, 0.11, 0.21, 0.94], "still_changing_in_the_last_cycle": "100 and 300 to 650 °C", "earlier_cycles_that_did_grow_where_the_last_doesn't,_if_ten_or_more": {"150 °C": 10}, "at_200_°C_where_the_cycles_give_no_growth": {"left_on_each_nm2": {"NH*": 7.6, "F*": 5.6, "P*": 1.9, "N*": 1.4}, "most_limiting_step": "Co(PF3)4* → Co(PF3)3* + PF3*, in the dose and purge of CoH(PF3)4. Its barrier on the bare face is 0.74 eV. Made ten times faster both ways, it raises the growth a few cycles later from 0.068 to 0.33, the most of 15 tried that pile up no residue. Over the last 20 of 200 more cycles the mean growth is 0.13 with that haste, and 0.055 without."}}, "optB88-vdW": {"outcomes": {"50 °C": "unlimited growth, with solid Co2P favoured", "75 to 200 °C": "unlimited growth, with solid CoN (which is unstable to its elements at 300 °C, and so stands for an impure film) favoured", "225 °C": "unlimited growth, with solid CoN (which is unstable to its elements at 300 °C, and so stands for an impure film) favoured; the precursor by itself deposits more if its residues can form Co2P", "250 to 650 °C": "unlimited growth, with solid Co2P favoured; the precursor by itself deposits more if its residues can form Co2P"}, "°C": [100, 150, 200, 250, 300, 350, 400], "Co in a cycle": [2.3, 18, 44, 3.8, 2.5, 2.9, 3.3], "Co from the precursor alone": [2.9, 24, 68, 4.2, 3.0, 2.8, 1.5], "the same if its residues can form solids": [0.16, 3.8, 20, 72, 210, 530, 930], "still_changing_in_the_last_cycle": "200 to 650 °C"}, "RPBE": {"outcomes": {"50 to 650 °C": "no growth of Co"}, "°C": [100, 150, 200, 250, 300, 350, 400], "Co in a cycle": [0, 0, 0, 0, 0, 0, 0], "Co from the precursor alone": [0, 0, 0, 0, 0, 0, 0], "at_400_°C_where_the_cycles_give_no_growth": {"left_on_each_nm2": {"N*": 0.43}}}, "rev-vdW-DF2, if every adsorbate crowds every other": {"50 °C": "self-limited growth", "75 to 225 °C": "no growth of Co, with solid Co2P favoured", "250 to 350 °C": "no growth of Co, with solid Co2P favoured; the precursor by itself deposits more if its residues can form Co2P", "375 to 650 °C": "unlimited growth, with solid Co2P favoured; the precursor by itself deposits more if its residues can form Co2P"}}, "one_simulated_cycle": {"about": "Cycle 100 of rev-vdW-DF2's simulation at 75 °C, on each nm². Only the largest amounts are given.", "doses": [{"dose": "CoH(PF3)4", "gases_given_off_less_taken_up": {"PF3(g)": 1.4, "CoH(PF3)4(g)": -0.42, "H2(g)": 0.1}, "left_after_its_purge": {"NH*": 7.8, "P*": 2.1, "PF*": 2.0, "F*": 1.9, "N*": 1.6, "H*": 0.58}}, {"dose": "NH3", "gases_given_off_less_taken_up": {"PF3(g)": 0.25, "H2(g)": 0.11}, "left_after_its_purge": {"NH*": 7.8, "P*": 2.4, "F*": 2.1, "PF*": 1.8, "N*": 1.6, "H*": 0.37}}]}, "simulated_window_up_to_400_°C": {"rev-vdW-DF2": "none", "r²SCAN+rVV10": "none", "optB88-vdW": "none", "RPBE": "none", "agreement": "No functional has one.", "rev-vdW-DF2, if every adsorbate crowds every other": "50 °C", "self-limited growth, without the window's other conditions": {"rev-vdW-DF2": "none", "r²SCAN+rVV10": "225 to 300 °C", "optB88-vdW": "none", "RPBE": "none"}}}